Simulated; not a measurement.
{"formula": "SrFeN3", "space_group": "Cmcm", "property": "electric field gradients and quadrupole couplings", "method": {"name": "r²SCAN", "program": "dft", "known_error": "In our tests on 74 crystals, none a known magnet or with a U, 83 quadrupole couplings lay typically 10% from the measured ones, but small ones can be far off, and in four salts with nearly degenerate d orbitals Fe's Mössbauer splittings were mostly 1.6 to 3 times too large."}, "notes": ["The gradients are for atoms at rest. Vzz is the tensor's principal value of largest size. A coupling is the size of eQVzz/h, for the isotope's tabulated quadrupole moment Q (Stone, IAEA, INDC(NDS)-0833, 2021). A site's number counts its element's sites in the structure's order.", "The gradients are those of the magnetic state, whose order, uneven filling of the orbitals or slight distortion can give a site a gradient or an asymmetry that the structure's symmetry forbids. Where it makes a site's atoms differ, the largest is given. An NQR line leaves out the hyperfine field of that order, which would split it.", "The remaining notes are on the crystal's structure and ground state.", "r²SCAN can choose the wrong magnetic order, or give one to a crystal that really has none."], "caution": "Some of these results are doubtful; see the notes after them.", "structure": {"cell": {"a": 4.071, "b": 11.979, "c": 5.662}, "sites": [["Sr", "4c", 0, 0.3828, 0.25], ["Fe", "4c", 0, 0.0933, 0.25], ["N", "4a", 0, 0, 0], ["N", "8g", 0.1509, 0.6917, 0.25]], "relaxed_in": "r²SCAN", "starting_structure": "a calculated one from the Alexandria database"}, "values": {"sites": {"Sr": {"Vzz_1e21_V_per_m2": 3.76, "asymmetry": 0.69, "isotope": "87Sr", "quadrupole_coupling_size_MHz": 27.7, "highest_NQR_line_MHz": 4.43}, "Fe": {"Vzz_1e21_V_per_m2": -3.81, "asymmetry": 0.14}, "N1": {"Vzz_1e21_V_per_m2": -1.87, "asymmetry": 0.89, "Vzz_axis": "at 86° to its shortest bond (to Fe)", "isotope": "14N", "quadrupole_coupling_size_MHz": 0.925, "highest_NQR_line_MHz": 0.899}, "N2": {"Vzz_1e21_V_per_m2": 1.19, "asymmetry": 0.85, "Vzz_axis": "at 43° to its shortest bond (to N)", "isotope": "14N", "quadrupole_coupling_size_MHz": 0.587, "highest_NQR_line_MHz": 0.565}}}, "ground_state": {"method": "r²SCAN", "program": "dft", "energy_above_hull_meV_per_atom": 0, "magnetic_order": "antiferromagnetic"}, "notes_on_the_results": {"notes": ["By Löwdin's projections, N1's p orbital along the axis of Vzz holds 1.49 electrons, and the two across it 1.40 each on average; N2's p orbital along the axis of Vzz holds 1.23 electrons, and the two across it 1.31 each on average. These counts move charge from anions to cations, so they compare only between sites with like neighbours, and to about 0.03 electron. In our tests an imbalance of under 0.2 electron followed the gradient poorly.", "Where the asymmetry is near 1, Vzz's sign and axis say little.", "The remaining notes are on the crystal's structure and ground state.", "Calculated moments can open a gap as narrow as this crystal's in one that is really a metal, as r²SCAN's do in TaSe₂, though a real gap may also be wider."]}, "run_times": {"this_property": ["r²SCAN single point with electric field gradients (10 atoms, 320 k-points, spin-polarised): 79 s on 4 vCPUs (AMD EPYC).", "r²SCAN single point (10 atoms, 320 k-points, spin-polarised): 2.6 min on 4 vCPUs (AMD EPYC).", "Together these used 16 vCPU-minutes."]}}